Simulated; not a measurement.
{"formula": "Ba2CuTeO6", "space_group": "I4/mmm", "property": "infrared spectrum", "method": {"name": "r²SCAN, from the harmonic vibrations at Γ and the Born charges, with those charges from Berry phases, and with the electronic permittivity in HSE06", "program": "dft", "known_error": "In our tests of r²SCAN on 200 measured infrared and Raman lines of 41 crystals, half of the frequencies were within 1.6% and nine in ten within 7%, soft ones worst, but no intensity was compared with a measurement; none of those tests was on a magnet."}, "notes": ["In our tests HSE06's electronic permittivity was 5% below the measured one in MnO, and 7 to 25% below PBEsol+U's in four oxides.", "By symmetry, the optical modes are 2A1g + 2B1g + B2g + 3Eg, seen in Raman spectra alone; 4A2u + 5Eu, seen in infrared spectra alone; and A2g + B1u, seen in neither.", "Only a few kinds of bond are examined in naming a mode's motion, so it may also stretch others.", "The magnetic order has less symmetry than the atoms, and the modes are averaged over its domains, so any splitting that it causes is left out.", "The lines are at their harmonic, transverse frequencies. Stability away from Γ wasn't calculated. Intensities are areas, averaged over directions and for a mole of the formula as it's written. A relative one has the largest as 100, and is null where symmetry forbids the line. Brackets give the direction of the field that is absorbed. Only the main shares of the kinetic energy are given.", "The values leave out spin–orbit coupling.", "The remaining notes are on the crystal's structure and ground state.", "A real form can lie above another if it is made at high pressure or temperature. DFT can also misrank two forms, as r²SCAN puts rutile above anatase, and hcp Co above bcc.", "r²SCAN can choose the wrong magnetic order, or give one to a crystal that really has none."], "caution": "Some of these results are doubtful; see the notes after them.", "structure": {"cell": {"a": 5.588, "c": 8.729}, "sites": [["Ba", "4d", 0, 0.5, 0.25], ["Cu", "2a", 0, 0, 0], ["Te", "2b", 0, 0, 0.5], ["O", "4e", 0, 0, 0.2813], ["O", "8h", 0.2524, 0.2524, 0]], "relaxed_in": "r²SCAN", "starting_structure": "a measured one from the Crystallography Open Database"}, "values": {"infrared_active_lines": 9, "strongest_line_cm-1": 584, "its_intensity_km_per_mol": 2441, "total_intensity_km_per_mol": 7665, "highest_polar_longitudinal_frequency_cm-1": 712, "lines": [{"frequency_cm-1": 51, "symmetry": "A2g", "relative_intensity": null, "raman_active": false, "kinetic_energy": "O 100%"}, {"frequency_cm-1": 99, "symmetry": "Eg", "relative_intensity": null, "raman_active": true, "kinetic_energy": "O 55%, Ba 45%"}, {"frequency_cm-1": 102, "symmetry": "B1g", "relative_intensity": null, "raman_active": true, "kinetic_energy": "Ba 100%"}, {"frequency_cm-1": 126, "symmetry": "A2u (∥ c)", "relative_intensity": 20, "raman_active": false, "kinetic_energy": "Ba 42%, O 34%, Te 24%"}, {"frequency_cm-1": 138, "symmetry": "Eu (⊥ c)", "relative_intensity": 9, "raman_active": false, "kinetic_energy": "Ba 50%, Te 21%, Cu 16%"}, {"frequency_cm-1": 141, "symmetry": "A2u (∥ c)", "relative_intensity": 3, "raman_active": false, "kinetic_energy": "Cu 87%"}, {"frequency_cm-1": 150, "symmetry": "Eg", "relative_intensity": null, "raman_active": true, "kinetic_energy": "Ba 55%, O 45%"}, {"frequency_cm-1": 221, "symmetry": "B1u", "relative_intensity": null, "raman_active": false, "kinetic_energy": "O 100%"}, {"frequency_cm-1": 230, "symmetry": "Eu (⊥ c)", "relative_intensity": 58, "raman_active": false, "kinetic_energy": "Cu 57%, O 41%"}, {"frequency_cm-1": 265, "symmetry": "Eu (⊥ c)", "relative_intensity": 0, "raman_active": false, "kinetic_energy": "O 76%"}, {"frequency_cm-1": 321, "symmetry": "A2u (∥ c)", "relative_intensity": 18, "raman_active": false, "kinetic_energy": "O 62%, Te 37%"}, {"frequency_cm-1": 352, "symmetry": "Eu (⊥ c)", "relative_intensity": 81, "raman_active": false, "kinetic_energy": "O 58%, Te 35%"}, {"frequency_cm-1": 357, "symmetry": "B1g", "relative_intensity": null, "raman_active": true, "kinetic_energy": "O 100%"}, {"frequency_cm-1": 380, "symmetry": "Eg", "relative_intensity": null, "raman_active": true, "kinetic_energy": "O 100%"}, {"frequency_cm-1": 485, "symmetry": "B2g", "relative_intensity": null, "raman_active": true, "kinetic_energy": "O 100%", "motion": "stretches Te–O and Cu–O"}, {"frequency_cm-1": 559, "symmetry": "A1g", "relative_intensity": null, "raman_active": true, "kinetic_energy": "O 100%", "motion": "stretches Te–O"}, {"frequency_cm-1": 584, "symmetry": "Eu (⊥ c)", "relative_intensity": 100, "raman_active": false, "kinetic_energy": "O 95%", "motion": "stretches Te–O and Cu–O"}, {"frequency_cm-1": 629, "symmetry": "A2u (∥ c)", "relative_intensity": 24, "raman_active": false, "kinetic_energy": "O 84%, Te 16%", "motion": "stretches Te–O"}, {"frequency_cm-1": 690, "symmetry": "A1g", "relative_intensity": null, "raman_active": true, "kinetic_energy": "O 100%", "motion": "stretches Te–O and Cu–O"}]}, "ground_state": {"method": "r²SCAN", "program": "dft", "energy_above_hull_meV_per_atom": 7, "magnetic_order": "antiferromagnetic"}, "notes_on_the_results": {"notes": ["The second strongest line, at 352 cm⁻¹, is 81% as strong as the strongest, so a small error could make them change places.", "The Born charges, as means over directions and each element's atoms, are 2.78 for Ba, 2.41 for Cu, 5.62 for Te and −2.26 for O. A line's dipole needn't follow from the mean Born charges, since their principal values run from 1.49 to 2.86 for Cu, from 4.01 to 6.42 for Te and from −3.66 to −1.62 for O.", "The remaining notes are on the crystal's structure and ground state.", "The crystal's relaxation began in space group I4/m with 10 atoms in the primitive cell, and ended within 0.03 Å of the higher symmetry of space group I4/mmm.", "The crystal lies 7 meV per atom above another structure of this formula, one from the Materials Project in space group P-1.", "Without a U, the gap in r²SCAN of a compound with moments on an open d shell can be several times too narrow."]}, "run_times": {"this_property": ["r²SCAN finite-difference Γ-point phonons with their ground state (20 atoms, 96 k-points, spin-polarised): 30 min on 16 vCPUs (AMD EPYC).", "r²SCAN single point with Berry-phase polarisation, 19 runs (20 atoms, 245 k-points, spin-polarised): 2.7 to 7.8 min each on 16 vCPUs (AMD EPYC), summing to 89 min.", "HSE06 single point (20 atoms, 32 k-points, spin-polarised): 33 s on 16 vCPUs (AMD EPYC).", "HSE06 DFPT permittivity and Born charges with their ground state (20 atoms, 32 k-points, spin-polarised): 20 min on 32 vCPUs (AMD EPYC).", "Together these used 43 vCPU-hours."]}}